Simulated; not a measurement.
{"formula": "KClO4", "space_group": "Pnma", "property": "relaxed structure and ground state", "method": {"name": "PBEsol", "program": "dft", "in_general": "The crystal is relaxed with density functional theory in a plane-wave PAW code, using PBEsol, a GGA functional, with spin. DFT starts from a learned potential's guess (PET-MAD or PET-OMat) where that lies near the starting structure, and from the starting structure too where the guess goes far. A few collinear magnetic orders are tried wherever a moment survives, and the relaxation keeps the starting symmetry unless such an order lowers it. All this is at 0 K, for perfectly ordered crystals, without zero-point energy, spin–orbit coupling, a Hubbard U or long-range dispersion forces."}, "structure": {"cell": {"a": 8.844, "b": 5.671, "c": 7.278}, "sites": [["K", "4c", 0.1811, 0.25, 0.1595], ["Cl", "4c", 0.0688, 0.25, 0.6878], ["O", "4c", 0.192, 0.25, 0.5555], ["O", "4c", 0.4241, 0.25, 0.9051], ["O", "8d", 0.081, 0.0407, 0.8044]], "relaxed_in": "PBEsol", "starting_structure": "a measured one from the Crystallography Open Database", "before_relaxation": {"space_group": "Pnma", "cell": {"a": 8.768, "b": 5.624, "c": 7.204}, "sites": [["K", "4c", 0.1804, 0.25, 0.1614], ["Cl", "4c", 0.0695, 0.25, 0.6884], ["O", "4c", 0.194, 0.25, 0.5571], ["O", "4c", 0.4254, 0.25, 0.9061], ["O", "8d", 0.0809, 0.0406, 0.8056]]}}, "values": {"volume_Å3_per_atom": 15.21, "density_g_per_cm3": 2.52, "formation_energy_eV_per_atom": -0.763, "band_gap_eV": 5.8, "least_direct_gap_eV": 5.83, "magnetic_order": "none"}, "measured": ["Measured at 120 K: a = 8.768 Å, b = 5.624 Å and c = 7.204 Å (Marabello et al., Acta Crystallographica A, 2004; COD 9011079). The relaxed volume is 2.8% larger. In the measured cell, the relaxed fractional coordinates put every atom within 0.03 Å of its measured place."], "notes_on_the_results": {"notes": ["Relaxed KClO₄: space group Pnma, 24 atoms in the primitive cell, 15.21 Å³ per atom, 2.52 g/cm³", "Neighbours: K has 10 O at 2.84 to 3.14 Å [2 more O at 3.48 Å]. Cl has 4 O (2 at 1.45 and 2 at 1.46 Å). O1 has 1 Cl at 1.45 Å and 3 K (1 at 2.88 and 2 at 3.14 Å). O2 has 1 Cl at 1.45 Å and 1 K at 2.84 Å. O3 has 1 Cl at 1.46 Å and 3 K (1 at 2.86, 1 at 2.87 and 1 at 2.98 Å).", "Formation energy: −0.763 eV per atom, from bcc K (space group Im-3m), Cl₂ molecules and O₂ molecules.", "Magnetism: no moments survive from a start with parallel spins.", "Band gap (PBEsol): 5.80 eV, indirect, from a point near k = (0, 0, 0.33) to Γ. At their nearest, the two edges' k-points lie 0.29 Å⁻¹ apart. The least direct gap is 5.83 eV, at Γ. Here k is in the reciprocal axes of the conventional cell."]}, "run_times": {"this_calculation": ["PBEsol single point, 2 runs (24 atoms): 15 s (120 k-points) and 77 s (24 k-points, spin-polarised) on 4 vCPUs.", "PBEsol relaxation (24 atoms, 24 k-points, 6 steps): 15 s on 4 vCPUs (AMD EPYC).", "PBEsol single point with band energies (24 atoms, 24 k-points, bands at 53 k-points): 5 s on 16 vCPUs (AMD EPYC).", "PBEsol single point with band energies (24 atoms, 24 k-points, bands at 15 k-points): 17 s on 4 vCPUs (Intel Xeon).", "Together these used 9.6 vCPU-minutes."]}}